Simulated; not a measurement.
{"formula": "V12Ge3P", "space_group": "Pmmm", "property": "magnetic ground state among collinear orders", "method": {"name": "r²SCAN", "program": "dft", "known_error": "On metals of V to Ni other than oxides and halides in our tests, it told rightly whether a magnet has a net moment or is an antiferromagnet in 82 of 96, made strong magnets' net moments 14% too large on average, and gave moments to 13 of 22 that have no magnetic order. Its competing phases and elements may have used any of our builds. Put on one zero, their energies agreed within 0.13 meV per atom in nine of ten, but about one magnetic run in fifty ended in another state."}, "notes": ["The moments are spins alone, and a site's is that within a sphere whose radius is about 0.4 of its atom's shortest bond.", "A label such as V1 counts that element's sites, in the structure's order."], "caution": "Some of these results are doubtful; see the notes after them.", "values": {"magnetic_order": "ferromagnetic", "kind_of_order_is_decided_in_this_method": false, "net_moment_μB_per_formula_unit": 0.69, "magnetisation_T": 0.039, "site_moments_μB": {"V1": 0.04, "V2": 0.04, "V3": 0.06, "V5": 0.05}, "spin_polarisation_at_fermi_level_percent": -13, "list_of_orders": [{"order": "parallel spins", "energy_meV_per_magnetic_atom": -0.4}, {"order": "no moments", "energy_meV_per_magnetic_atom": 0}]}, "structure": {"cell": {"a": 4.697, "b": 4.697, "c": 9.427}, "sites": [["V", "2i", 0.2485, 0, 0], ["V", "2j", 0.2564, 0, 0.5], ["V", "2r", 0, 0.5, 0.1249], ["V", "2r", 0, 0.5, 0.3791], ["V", "4v", 0.5, 0.2555, 0.2564], ["Ge", "1f", 0.5, 0.5, 0], ["Ge", "2q", 0, 0, 0.2506], ["P", "1h", 0.5, 0.5, 0.5]], "relaxed_in": "r²SCAN", "starting_structure": "a calculated one, made by putting other elements into a structure from the Materials Project or the Crystallography Open Database and relaxing it with the learned potential PET-OMat"}, "ground_state": {"method": "r²SCAN", "program": "dft", "energy_above_hull_meV_per_atom": 8}, "notes_on_the_results": {"notes": ["By their coarse meshes of k-points, the list's energies can be several meV off.", "The polarisation is averaged over about 0.1 eV, and is negative since it favours the minority spin.", "The magnetic order is undecided, since the lowest states are too close to rank with confidence. One of them has no moments, and the values are for another. DFT often gives a metal weak moments that the real one lacks, so this one's may not be real.", "This is the lowest state found from ten collinear starts. The list's distances and energies, per magnetic atom, are from rougher runs with fewer k-points, on the structure relaxed from parallel spins. With the full k-points, and relaxed only where that promised a gain, the best other state lies 0.2 meV per magnetic atom higher. The atoms that count as magnetic here are 5/6 of the V."]}}